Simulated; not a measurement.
{"formula": "RbO3", "space_group": "P2_1/c", "property": "band gap and magnetic moments under pressure", "method": {"name": "r²SCAN, from cells of slightly less and more volume with the shape and atoms relaxed, at 0 K", "program": "dft", "known_error": "In our tests of r²SCAN on nine mostly stiff crystals without moments, the gap's dE/d ln V was on average 1.0 eV from the measured one and its dE/dP 7 meV per GPa, though a soft crystal's error per GPa can be many times that, and those tests say nothing of a magnet's slopes."}, "notes": ["The remaining notes are on the crystal's structure and ground state.", "r²SCAN can choose the wrong magnetic order, or give one to a crystal that really has none."], "caution": "Some of these results are doubtful; see the notes after them.", "structure": {"cell": {"a": 6.426, "b": 5.964, "c": 8.756, "beta": 122.49}, "sites": [["Rb", "4e", 0.2267, 0.2443, 0.0851], ["O", "4e", 0.0955, 0.5627, 0.7901], ["O", "4e", 0.2828, 0.7057, 0.8885], ["O", "4e", 0.3201, 0.7493, 0.5525]], "relaxed_in": "r²SCAN", "starting_structure": "a calculated one from the Materials Project"}, "values": {"gap_slope_with_pressure_meV_per_GPa": -19.5, "gap_slope_with_log_volume_eV": 0.36, "least_direct_gap_slope_with_log_volume_eV": 0.14, "log_moment_slope_with_log_volume": 0.06, "hydrostatic_bulk_modulus_GPa": 18.4}, "ground_state": {"method": "r²SCAN", "program": "dft", "energy_above_hull_meV_per_atom": 42, "band_gap_eV": 1.65, "magnetic_order": "antiferromagnetic"}, "notes_on_the_results": {"notes": ["With 2% less and more volume (steps of 0.02 in ln V), and the shape and atoms relaxed, in the same magnetic order, the pressure changes by +0.39 and −0.35 GPa, which is a bulk modulus of 18.4 GPa. Each 1% of volume changes a by 0.40%, b by 0.46% and c by 0.33%, and the angles too.", "The r²SCAN gap changes by −7 meV when squeezed and by +7 meV when stretched, so dE/d ln V is 0.36 eV and dE/dP is −19.5 meV per GPa.", "The least direct gap changes by −3 meV when squeezed and by +3 meV when stretched, so its dE/d ln V is 0.14 eV and its dE/dP is −7.8 meV per GPa.", "The integral of the spin density's size, which is 0.27 μB per atom, changes by −0.13% when squeezed and by +0.12% when stretched, so d ln m/d ln V is 0.06.", "A slope of under 1 eV in the volume is within the method's error, so even its sign is unsure.", "The remaining notes are on the crystal's structure and ground state.", "Where a spin is spread over several atoms, as here, the gap in r²SCAN was typically about half of HSE06's in our tests."]}, "run_times": {"this_property": ["r²SCAN relaxation in a fixed cell, 9 runs (16 atoms, 150 k-points, spin-polarised): from 28 s (2 steps) to 85 s (5 steps) on 16 vCPUs (AMD EPYC), summing to 7.4 min.", "r²SCAN single point with band energies, 3 runs (16 atoms, 150 k-points, spin-polarised): from 26 s (bands at 62 k-points) to 34 s (bands at 52 k-points) on 16 vCPUs (AMD EPYC), summing to 94 s.", "Together these used 2.4 vCPU-hours."]}}